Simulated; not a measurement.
{"formula": "Mg4Au5Sn", "space_group": "P4/mmm", "property": "Mössbauer parameters", "of": {"nucleus": "119Sn"}, "method": {"name": "r²SCAN", "program": "dft", "known_error": "In our tests its isomer shifts missed 27 measured ones by 0.12 mm/s on average, and its splittings were typically a quarter off, and too large for tin(II)."}, "notes": ["The parameters are for atoms at rest. Velocities are for the γ ray of 23.87 keV. The splitting has the sign of eQVzz, for the excited level's tabulated quadrupole moment Q of −132 mb (Stone, IAEA, INDC(NDS)-0833, 2021).", "The isomer shift is against CaSnO₃ or SnO₂, from the density at the nucleus by a straight line that is fitted to the measured shifts of 27 sites. How well it ranks similar crystals hasn't been tested.", "Spin–orbit coupling is left out, which can move the gradients at and beside Au and Sn. In our tests it moved some heavy elements' by next to nothing, and Bi's in Bi₂Se₃ by over half."], "structure": {"cell": {"a": 3.316, "c": 16.662}, "sites": [["Mg", "2g", 0, 0, 0.0966], ["Mg", "2g", 0, 0, 0.2896], ["Au", "1c", 0.5, 0.5, 0], ["Au", "2h", 0.5, 0.5, 0.1934], ["Au", "2h", 0.5, 0.5, 0.3815], ["Sn", "1b", 0, 0, 0.5]], "relaxed_in": "r²SCAN", "starting_structure": "a calculated one from the Alexandria database"}, "values": {"sites": {"Sn": {"isomer_shift_mm_per_s": 2.73, "quadrupole_splitting_mm_per_s": 0.18, "Vzz_1e21_V_per_m2": -2.18, "asymmetry": 0, "Vzz_axis": "along c"}}}, "ground_state": {"method": "r²SCAN", "program": "dft", "energy_above_hull_meV_per_atom": 50, "magnetic_order": "none"}, "notes_on_the_results": {"notes": ["By Löwdin's projections, Sn's valence shell holds 1.75 s and 2.80 p electrons, of which the p orbital along the axis of Vzz holds 1.07 electrons, and the two across it 0.87 each on average. These counts move charge from anions to cations, so they compare only between sites with like neighbours, and to about 0.03 electron. In our tests an imbalance of under 0.2 electron followed the gradient poorly. In a few test crystals an s electron was worth about +3.6 mm/s of shift, and a p electron −0.4."]}, "run_times": {"this_property": ["r²SCAN single point with electric field gradients (10 atoms, 2,166 k-points): 15 s on 16 vCPUs (AMD EPYC).", "r²SCAN single point with electric field gradients (10 atoms, 1,024 k-points): 36 s on 4 vCPUs (AMD EPYC).", "r²SCAN single point (10 atoms, 484 k-points): 28 s on 4 vCPUs (AMD EPYC).", "Together these used 8.3 vCPU-minutes."]}}